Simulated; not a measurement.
{"formula": "Ba6Ge2ON", "space_group": "P2_1/c", "property": "Bader charges", "method": {"name": "r²SCAN+rVV10, with Bader's analysis of the density", "program": "our DFT code", "known_error": "In our tests on over 100 crystals, our DFT code's and VASP's mean charges of an element differed by 0.01 e in the median, and by about 0.3 e at most, in perchlorates, where our DFT code's match a calculation with all the electrons."}, "notes": ["A Bader charge is not an oxidation state: in a salt it's usually smaller, and in an alloy it also counts how the atoms share the space.", "Our own script averages the atoms' charges, and gives any maximum of the density on a bond between two like atoms of a non-metal or metalloid to those atoms.", "Electrons between the atoms, as in an electride, count as an atom's unless the density has a maximum there."], "structure": {"cell": {"a": 7.566, "b": 7.61, "c": 13.128, "beta": 125.16}, "sites": [["Ba", "4e", 0.1854, 0.219, 0.465], ["Ba", "4e", 0.2488, 0.7212, 0.4658], ["Ba", "4e", 0.3183, 0.0103, 0.2517], ["Ge", "4e", 0.2433, 0.0272, 0.7499], ["O", "2a", 0, 0, 0], ["N", "2d", 0.5, 0, 0.5]], "relaxed_in": "r²SCAN+rVV10", "starting_structure": "a calculated one from the Alexandria database"}, "values": {"mean_charges_e": {"Ba": 1.2, "Ge": -1.92, "O": -1.49, "N": -1.87}, "mean_basin_volumes_Å3": {"Ba": 29.2, "Ge": 49.2, "O": 16.6, "N": 18.9}}, "ground_state": {"method": "r²SCAN+rVV10", "program": "our DFT code", "energy_above_hull_meV_per_atom": 25, "magnetic_order": "none"}, "run_times": {"this_property": ["Our DFT code, r²SCAN+rVV10 single point with Bader charges (20 atoms, 150 k-points): 38 s on 16 vCPUs (Intel Xeon)."]}}